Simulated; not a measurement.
{"formula": "MnAl3", "space_group": "I4/mmm", "property": "relaxed structure and formation energy", "method": {"name": "r²SCAN", "program": "dft", "known_error": "On magnetic metals in our tests, it missed measured formation enthalpies by 0.08 eV per atom and volumes by 2% on average. Its competing phases and elements may have used one too. Put on one zero, their energies agreed within 0.13 meV per atom in nine of ten, but about one magnetic run in fifty ended in another state."}, "notes": ["A learned potential took the relaxation's first steps, and DFT finished it. No distortion of lower symmetry was looked for, except any that an order of spins or orbitals brings, so the crystal may be unstable against one.", "The hull is built from a list of measured and predicted phases of these elements, in the same method. Most of those were relaxed by a learned potential and then loosely by DFT, which in a few left the potential's cell as it was.", "In our tests the cohesive energies of 22 transition metals missed by 0.4 eV per atom on average, and a compound carries its elements' errors in proportion.", "The states at the Fermi level are averaged over about 0.1 eV.", "A label such as Al1 counts that element's sites, in the structure's order.", "The formation energy is relative to antiferromagnetic δ-Mn (lower in r²SCAN than its usual form) and fcc Al.", "r²SCAN can give a metal moments that are too large, or that the real one lacks, and can choose the wrong order."], "values": {"formation_energy_eV_per_atom": -0.219, "energy_above_hull_meV_per_atom": 4, "cohesive_energy_eV_per_atom": 3.72, "band_gap_eV": 0.0, "states_at_fermi_level_per_eV_per_atom": 0.4, "unenhanced_sommerfeld_coefficient_mJ_per_K2_per_mol_of_atoms": 0.93, "density_g_per_cm3": 3.92, "volume_Å3_per_atom": 14.37, "magnetic_order": "antiferromagnetic", "kind_of_order_is_decided_in_this_method": true, "net_moment_μB_per_formula_unit": 0.0, "dimensions_of_bonding": 3, "is_polar": false, "nearest_neighbours_Å": {"Al–Al": 2.71, "Mn–Al": 2.71}, "neighbours": {"Mn": "12 Al (4 at 2.71 and 8 at 2.74 Å) [cuboctahedron]", "Al1": "4 Mn at 2.71 Å and 8 Al at 2.74 Å [cuboctahedron]", "Al2": "8 Al (4 at 2.71 and 4 at 2.74 Å) and 4 Mn at 2.74 Å [cuboctahedron]"}, "shortest_distances_of_other_pairs_Å": {"Mn–Mn": 3.83}, "lowest_mixture_of_other_formulas": [{"formula": "Mn3Al10", "space_group": "P6_3/mmc", "share_of_atoms": 0.867, "formation_energy_eV_per_atom": -0.214, "structure_is_from": "the Materials Project"}, {"formula": "Mn3Al5", "space_group": "I4/mmm", "share_of_atoms": 0.133, "formation_energy_eV_per_atom": -0.283, "structure_is_from": "Alexandria"}], "energy_above_that_mixture_meV_per_atom": 4}, "measured": ["Measured on MnAl3 (phase not stated): band gap 0 eV (metallic, no gap).", "Measured on MnAl3 (phase not stated): density 3.896 g/cm³ (X-ray).", "Measured on MnAl3 (phase not stated): formation enthalpy -15.3 kcal/mol (298 K)."], "structure": {"cell": {"a": 3.827, "c": 7.852}, "sites": [["Mn", "2a", 0, 0, 0], ["Al", "2b", 0, 0, 0.5], ["Al", "4d", 0, 0.5, 0.25]], "relaxed_in": "r²SCAN", "before_relaxation": {"source": "a calculated one from the Open Quantum Materials Database", "space_group": "I4/mmm", "cell": {"a": 3.772, "c": 7.906}, "sites": [["Mn", "2a", 0, 0, 0], ["Al", "2b", 0, 0, 0.5], ["Al", "4d", 0, 0.5, 0.25]]}}, "notes_on_the_results": {"notes": ["Learned potentials relaxed some other structures of this formula and put them higher, and DFT didn't calculate them. The nearest is in space group Pnma, and is estimated to lie about 115 meV per atom higher.", "The relaxed crystal is itself among the listed phases, one built by analogy with a form of CrAl₃."]}, "run_times": {"relaxation_and_ground_state": ["The learned potential PET-OMat, first guess at the structure, which DFT may not use (4 atoms): 7 s on 4 vCPUs (Intel Xeon).", "r²SCAN single point, 18 runs: from 4 s (4 atoms, 864 k-points, light settings) to 10 s (8 atoms, 810 k-points, spin-polarised) on 4 vCPUs, summing to 2.1 min.", "r²SCAN single point, 3 runs (8 atoms, spin-polarised, light settings): from 3 s to 7 s (both of those: 500 k-points) on 16 vCPUs (AMD EPYC), summing to 16 s.", "r²SCAN relaxation, 3 runs (4 atoms, spin-polarised): from 10 s to 12 s (both of those: 800 k-points, 5 steps) on 4 vCPUs, summing to 34 s.", "r²SCAN relaxation, 4 runs (spin-polarised): from 9 s (8 atoms, 384 k-points, 6 steps) to 11 s (4 atoms, 3,888 k-points, 5 steps) on 16 vCPUs (AMD EPYC), summing to 40 s.", "r²SCAN single point with band energies (8 atoms, 810 k-points, bands at 175 k-points, spin-polarised): 9 s on 16 vCPUs (AMD EPYC).", "Together these used 28 vCPU-minutes."]}}